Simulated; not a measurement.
{"formula": "RbZnPO4", "space_group": "P2_1", "property": "electric field gradients and quadrupole couplings", "method": {"name": "r²SCAN", "program": "dft", "known_error": "In our tests on 74 crystals, 83 quadrupole couplings of various elements lay typically 10% from the measured ones, and within 25% four times in five, though small ones can be far off."}, "notes": ["The gradients are for atoms at rest. Vzz is the tensor's principal value of largest size. A coupling is the size of eQVzz/h, for the isotope's tabulated quadrupole moment Q (Stone, IAEA, INDC(NDS)-0833, 2021). A site's number counts its element's sites in the structure's order.", "The remaining notes are on the crystal's structure and ground state.", "The gap in r²SCAN is typically 20 to 30% too narrow, by our tests."], "caution": "Some of these results are doubtful; see the notes after them.", "values": {"sites": {"Rb1": {"Vzz_1e21_V_per_m2": 1.75, "asymmetry": 0.82, "isotope": "87Rb", "quadrupole_coupling_size_MHz": 5.66, "highest_NQR_line_MHz": 3.13}, "Rb2": {"Vzz_1e21_V_per_m2": 3.5, "asymmetry": 0.7, "isotope": "87Rb", "quadrupole_coupling_size_MHz": 11.3, "highest_NQR_line_MHz": 6.1}, "Zn1": {"Vzz_1e21_V_per_m2": 1.41, "asymmetry": 0.97, "Vzz_axis": "at 54° to its shortest bond (to O)", "isotope": "67Zn", "quadrupole_coupling_size_MHz": 4.15, "highest_NQR_line_MHz": 1.1}, "Zn2": {"Vzz_1e21_V_per_m2": 1.8, "asymmetry": 0.85, "Vzz_axis": "at 61° to its shortest bond (to O)", "isotope": "67Zn", "quadrupole_coupling_size_MHz": 5.31, "highest_NQR_line_MHz": 1.44}, "P1": {"Vzz_1e21_V_per_m2": -0.26, "asymmetry": 0.48}, "P2": {"Vzz_1e21_V_per_m2": 0.31, "asymmetry": 0.77}, "O1": {"Vzz_1e21_V_per_m2": 9.65, "asymmetry": 0.3, "isotope": "17O", "quadrupole_coupling_size_MHz": 5.98, "highest_NQR_line_MHz": 1.76}, "O2": {"Vzz_1e21_V_per_m2": 9.5, "asymmetry": 0.35, "isotope": "17O", "quadrupole_coupling_size_MHz": 5.88, "highest_NQR_line_MHz": 1.72}, "O3": {"Vzz_1e21_V_per_m2": 8.58, "asymmetry": 0.41, "isotope": "17O", "quadrupole_coupling_size_MHz": 5.31, "highest_NQR_line_MHz": 1.54}, "O4": {"Vzz_1e21_V_per_m2": 9.06, "asymmetry": 0.4, "isotope": "17O", "quadrupole_coupling_size_MHz": 5.61, "highest_NQR_line_MHz": 1.63}, "O5": {"Vzz_1e21_V_per_m2": 9.96, "asymmetry": 0.29, "isotope": "17O", "quadrupole_coupling_size_MHz": 6.17, "highest_NQR_line_MHz": 1.82}, "O6": {"Vzz_1e21_V_per_m2": 9.38, "asymmetry": 0.36, "isotope": "17O", "quadrupole_coupling_size_MHz": 5.8, "highest_NQR_line_MHz": 1.7}, "O7": {"Vzz_1e21_V_per_m2": 9.48, "asymmetry": 0.29, "isotope": "17O", "quadrupole_coupling_size_MHz": 5.87, "highest_NQR_line_MHz": 1.73}, "O8": {"Vzz_1e21_V_per_m2": 10.2, "asymmetry": 0.38, "isotope": "17O", "quadrupole_coupling_size_MHz": 6.34, "highest_NQR_line_MHz": 1.85}}}, "structure": {"cell": {"a": 8.886, "b": 5.412, "c": 8.906, "beta": 90.34}, "sites": [["Rb", "2a", 0.0028, 0, 0.3124], ["Rb", "2a", 0.4902, 0.462, 0.801], ["Zn", "2a", 0.1706, 0.009, 0.9078], ["Zn", "2a", 0.3252, 0.465, 0.4233], ["P", "2a", 0.1906, 0.5066, 0.0985], ["P", "2a", 0.3063, 0.9729, 0.5785], ["O", "2a", 0.0333, 0.4761, 0.1682], ["O", "2a", 0.203, 0.3605, 0.9501], ["O", "2a", 0.221, 0.2157, 0.5439], ["O", "2a", 0.2239, 0.7606, 0.4961], ["O", "2a", 0.2236, 0.7831, 0.0693], ["O", "2a", 0.3095, 0.406, 0.2096], ["O", "2a", 0.3095, 0.9237, 0.7489], ["O", "2a", 0.4667, 0.998, 0.5192]], "relaxed_in": "r²SCAN", "starting_structure": "a calculated one from the Materials Project"}, "ground_state": {"method": "r²SCAN", "program": "dft", "energy_above_hull_meV_per_atom": 0, "magnetic_order": "none"}, "notes_on_the_results": {"notes": ["Where the asymmetry is near 1, Vzz's sign and axis say little."]}, "run_times": {"this_property": ["r²SCAN single point with electric field gradients (28 atoms, 90 k-points): 18 s on 16 vCPUs (AMD EPYC)."]}}